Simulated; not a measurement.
{"formula": "SnSO4", "space_group": "P-1", "property": "lattice thermal conductivity", "of": {"temperature_K": 300}, "method": {"name": "the phonons' Boltzmann equation with three-phonon, four-phonon and isotope scattering, and wave-like tunnelling between branches, on forces from r²SCAN+rVV10", "program": "The DFT code, phono3py 4.13 and FourPhonon 1.3, with our own scripts for the force constants", "known_error": "In our tests near 300 K, some in PBEsol, crystals that were too anharmonic for this method or had imaginary modes came out at 0.3 to 4 times the measured value."}, "notes": ["The crystal is taken as perfectly ordered, and any mixing of its elements on one kind of site, as in a solid solution, would usually lower the conductivity, and greatly if their masses differ widely.", "An element's sites are numbered in the order in which the structure lists them.", "Wavevectors q are in the reciprocal axes of the conventional cell.", "The values leave out spin–orbit coupling.", "The remaining notes are on the crystal's structure and ground state.", "A crystal with this formula and space group has been made, but this one began from another, predicted structure, and needn't have the same arrangement of atoms.", "The gap in r²SCAN+rVV10 is typically 20 to 30% too narrow, by our tests."], "caution": "Some of these results are doubtful; see the notes after them.", "structure": {"cell": {"a": 4.742, "b": 5.231, "c": 6.97, "alpha": 89.58, "beta": 83.99, "gamma": 86.05}, "sites": [["Sn", "2i", 0.2412, 0.33, 0.2451], ["S", "2i", 0.2562, 0.1203, 0.7408], ["O", "2i", 0.2041, 0.303, 0.5832], ["O", "2i", 0.1168, 0.2315, 0.9213], ["O", "2i", 0.152, 0.8651, 0.6995], ["O", "2i", 0.4318, 0.9258, 0.2492]], "relaxed_in": "r²SCAN+rVV10", "starting_structure": "a calculated one from the Alexandria database"}, "values": {"conductivity_W_per_m_K": null}, "ground_state": {"method": "r²SCAN+rVV10", "program": "dft", "energy_above_hull_meV_per_atom": 63, "magnetic_order": "none"}, "notes_on_the_results": {"notes": ["The conductivity isn't settled, since the calculation gives its phonons a mean width of 17.5% of their frequencies, counting none as over 100%, which is too wide for the method, whose limit is 8%. That width may be the method's error, since the crystal has stiff bonds, with phonons up to 1225 cm⁻¹, and where such bonds swing, as in a molecular ion, this method can overstate four-phonon scattering. Without four-phonon scattering, whose calculated rates are unsure once they are so high, the mean width would be 5.7%. The fitted force constants give no imaginary phonon.", "Much of the heat would pass by tunnelling between modes, which this method overestimates in a crystal of weakly bound layers, chains or molecules. The solution itself came to 0.76 W/(m K), as a mean over directions. That and the figures below may be far off, and count as no values. In our tests, crystals that were too anharmonic mostly came out at 0.4 to 0.9 times their measured conductivities, but CuI at 4 times. The force constants were fitted to the forces in 142 randomly displaced supercells, with Born charges found by perturbation theory with r²SCAN.", "By direction, the solution came to 0.74 W/(m K) along a, 0.65 along b and 0.90 along c, and its principal values are 0.61, 0.74 and 0.93. The lowest lies 30° from b. The lowest isn't settled, since much of it is tunnelling between modes, which this method overestimates across weakly bound layers or chains.", "The heat capacity is 1.97 MJ/(m³ K). In displacements as large as classical thermal motion's, the cubic forces are 13% of the harmonic ones. The strongest bonds set that figure, which says little of a loosely held atom. Over all the modes, most of which carry little heat, the phonons' widths are on average 17.5% of their frequencies, and would be 5.7% without four-phonon scattering. Four-phonon collisions make 44% of the scattering of those that carry the heat.", "Half of the heat is carried by phonons below 52 cm⁻¹, and nine tenths below 461, in a spectrum that reaches 1225 and whose widest gap runs from 653 to 978. Half is carried by free paths of over 1.3 nm, in modes that hold 2.6% of the heat capacity. Half is carried by phonons that are faster than 1.9 km/s, and half by those that live longer than 0.90 ps. These medians follow whichever modes still carry the heat, so more scattering can raise them.", "By frequency, in steps of 100 cm⁻¹ from zero, the shares of the heat are 63, 15, 10, 0, 4, 2 and 3%, with 2% above 700. By branch, counted from the lowest at each wavevector, the first 6 carry 13, 20, 21, 3, 3 and 2%, and the other 30 together 38%.", "These are the 8 modes with the largest shares of the heat on this mesh of 693 wavevectors, each with its number of equivalent wavevectors, its frequency, speed and lifetime, and their joint share: branch 3 at q = (1/11, 0, 0), ×2, 24 cm⁻¹, 3.8 km/s, 14 ps, 6.6%; branch 3 at q = (0, 1/9, 0), ×2, 25 cm⁻¹, 3.4 km/s, 6.8 ps, 2.9%; branch 2 at q = (1/11, 0, 0), ×2, 16 cm⁻¹, 2.5 km/s, 10.0 ps, 2.0%; branch 2 at q = (0, 0, 1/7), ×2, 13 cm⁻¹, 2.0 km/s, 10 ps, 1.4%; branch 2 at q = (0, 1/9, 0), ×2, 16 cm⁻¹, 2.2 km/s, 7.1 ps, 1.3%; branch 3 at q = (1/11, −1/9, 0), ×2, 35 cm⁻¹, 3.3 km/s, 3.9 ps, 1.3%; branch 1 at q = (0, 0, 1/7), ×2, 10 cm⁻¹, 1.8 km/s, 9.6 ps, 1.1%; branch 2 at q = (1/11, −1/9, 0), ×2, 22 cm⁻¹, 2.2 km/s, 7.6 ps, 1.1%. The modes nearest Γ also stand for the longer waves that the mesh misses, so their shares, and those of the lowest frequencies, depend on the mesh. The four-phonon rates are sampled at random, so the lifetime and share of a mode that is scattered mostly that way can be far off.", "It would be 70% higher without four-phonon scattering, the same with one isotope of each element, and the same by relaxation times, which treat every collision as resisting the flow. Tunnelling between modes gives 52% of it, or 0.40 W/(m K), which is left out of the shares of the heat above. Our own correction for the longest sound waves, which phono3py's mesh samples poorly, gives 5% of the conductivity. In grains of 100 nm, whose walls scatter every phonon, it is 0.73 W/(m K), or 96% as much. That includes 0.40 W/(m K) of tunnelling, which was calculated again with the walls' scattering added to the modes' widths. Of the heat in those grains, tunnelling aside, half is carried below 60 cm⁻¹ and nine tenths below 467, and the lowest three branches carry 51%. Tunnelling isn't calculated again for the mean values without four-phonon scattering and with one isotope of each element, but is held at 0.40 W/(m K).", "By the fitted force constants, the lowest optical mode at Γ is 59 cm⁻¹, with 62% of its kinetic energy on Sn and 34% on O (14% on O4 and 13% on O1); and the lowest mode of the waves that double the cell, at q = (0, 0, 1/2), is 35 cm⁻¹, with 53% of its kinetic energy on Sn, 32% on O and 15% on S. Under 40 cm⁻¹ the fit can be off by tens of cm⁻¹, and can hide a weak instability. A mode can be low because its atoms are heavy, so these shares needn't show which atom is held most loosely.", "At 300 K its phonons are strongly damped. Heat then also shifts their frequencies, which is left out, and can change the value by a third or more. The widths and the four-phonon share may be too high, and the conductivity too low, since the crystal has stiff bonds, with phonons up to 1225 cm⁻¹, and where such bonds swing, as in a molecular ion, this method can overstate four-phonon scattering.", "A separate calculation of its harmonic spectrum, by frozen waves, found no imaginary mode at its own wavevectors.", "The remaining notes are on the crystal's structure and ground state.", "Another structure of this formula, a measured one (COD 2106908) in space group Pnma, lies 9 meV per atom below the crystal."]}, "run_times": {"this_property": ["Drawing of randomly displaced supercells: 2 s on 4 vCPUs (AMD EPYC).", "r²SCAN+rVV10 single point, 40 runs: from 24 s (48 atoms, 4 k-points) to 43 s (36 atoms, 9 k-points) on 4 vCPUs (Intel Xeon), summing to 22 min.", "r²SCAN+rVV10 single point, 106 runs: from 5 s (48 atoms, 6 k-points) to 31 s (60 atoms, 2×2×2 k-mesh) on 16 vCPUs, summing to 21 min.", "r²SCAN DFPT permittivity and Born charges with their ground state (12 atoms, 60 k-points, further k-points of its own for the field's response): 17 s on 16 vCPUs (Intel Xeon).", "phono3py and FourPhonon, phonon Boltzmann transport with three-phonon scattering and randomly sampled four-phonon processes, after a fit of force constants to given forces (12 atoms, 693 three-phonon q-points): 6.4 min on 16 vCPUs (AMD EPYC).", "Together these used 8.8 vCPU-hours."]}}